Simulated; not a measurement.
{"formula": "Y2Ti2O7", "space_group": "Fd-3m", "property": "relaxed structure and ground state", "method": {"name": "rVV10", "program": "VASP 6.6.1", "in_general": "The crystal is relaxed with density functional theory in VASP, a plane-wave PAW code, using rVV10, a nonlocal van der Waals functional, with spin. DFT starts from a learned potential's guess (PET-MAD or PET-OMat) where that lies near the starting structure, and from the starting structure too where the guess goes far. A few collinear magnetic orders are tried wherever a moment survives, and the relaxation keeps the starting symmetry unless such an order lowers it. All this is at 0 K, for perfectly ordered crystals, without zero-point energy, spin–orbit coupling or a Hubbard U. VASP gives the energies, forces and stresses, and our own optimiser moves the atoms and the cell, with the stress corrected for the finite cutoff."}, "structure": {"origin_choice": 2, "cell": {"a": 10.193}, "sites": [["Y", "16c", 0, 0, 0], ["Ti", "16d", 0.5, 0.5, 0.5], ["O", "8a", 0.125, 0.125, 0.125], ["O", "48f", 0.4202, 0.125, 0.125]], "relaxed_in": "rVV10", "starting_structure": "a measured one from the Crystallography Open Database", "before_relaxation": {"space_group": "Fd-3m", "origin_choice": 2, "cell": {"a": 10.099}, "sites": [["Y", "16c", 0, 0, 0], ["Ti", "16d", 0.5, 0.5, 0.5], ["O", "8a", 0.125, 0.125, 0.125], ["O", "48f", 0.4247, 0.125, 0.125]]}}, "values": {"volume_Å3_per_atom": 12.04, "density_g_per_cm3": 4.84, "formation_energy_eV_per_atom": -3.567, "band_gap_eV": 2.77, "least_direct_gap_eV": 2.8, "magnetic_order": "none"}, "measured": ["Measured at 293 K: a = 10.099 Å (Chtoun et al., European Journal of Solid State and Inorganic Chemistry 34, 553, 1997; COD 4030878). The relaxed volume is 2.8% larger. In the measured cell, the relaxed fractional coordinates put every atom within 0.05 Å of its measured place."], "notes_on_the_results": {"notes": ["Relaxed Y₂Ti₂O₇: space group Fd-3m, 22 atoms in the primitive cell, 12.04 Å³ per atom, 4.84 g/cm³", "Neighbours: Y has 8 O (2 at 2.21 and 6 at 2.50 Å, the nearest two 180° apart). Ti has 6 O at 1.98 Å [TiO₆ octahedron, angles 83 to 97°]. O1 has 4 Y at 2.21 Å. O2 has 2 Ti at 1.98 Å (131° apart) and 2 Y at 2.50 Å. The shortest Y–Y distance is 3.60 Å, Y–Ti 3.60 Å and Ti–Ti 3.60 Å.", "Formation energy: −3.567 eV per atom, from hcp Y (space group P6_3/mmc), hcp Ti (space group P6_3/mmc) and O₂ molecules.", "Magnetism: no moments survive from a start with parallel spins.", "Band gap (rVV10): 2.77 eV, indirect, from X to Γ. The least direct gap is 2.80 eV, at Γ."]}, "run_times": {"this_calculation": ["VASP, rVV10 single point, 2 runs (22 atoms): 71 s (4×4×4 k-mesh) and 77 s (16 k-points, spin-polarised, light settings) on 32 vCPUs (AMD EPYC).", "The learned potential PET-OMat, finite-difference Hessian to precondition DFT's relaxation (22 atoms): 9 s on 4 vCPUs (AMD EPYC).", "VASP, rVV10 relaxation (22 atoms, 16 k-points, 3 steps): 2.4 min on 32 vCPUs (AMD EPYC).", "VASP, rVV10 single point with band energies (22 atoms, 4×4×4 k-mesh, bands at 25 k-points): 2.5 min on 32 vCPUs (AMD EPYC).", "Together these used 3.9 vCPU-hours."]}}